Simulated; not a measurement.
{"material": "amorphous Si₇₁Al₂₃Y₆ oxide", "family": "silicate glasses and oxynitrides", "design": {"base": "Si", "second": "Al", "second_percent": 23, "third": "Y", "third_percent": 6, "fourth": null, "fourth_percent": 0, "nitrogen": 0}, "nominal_atomic_percent": {"Al": 8.06, "O": 64.97, "Si": 24.87, "Y": 2.1}, "method": "One cell of this glass, which learned potentials quenched from the melt and DFT then relaxed. One cell's values scatter about the glass's. Springs kept the hot anions from pairing. So fast a quench leaves more disorder than a real glass has, and the composition may really crystallise or unmix. VASP then calculated the cells in r²SCAN+rVV10 at one k-point, without spin. A cell counts as relaxed if no force is over 0.15 eV/Å. A learned potential proposes how the ions follow a strain or a field, and directions in which it slides are pinned. That can leave one cell's modulus a fifth too high. The moduli are Voigt's averages, an upper bound. Neighbours are counted within 1.32 times the cation's usual distance to its three nearest anions, and their means are over the cations. The mean bond length averages each kind of bond's median. The formation energy is from the elements' crystals and molecules, whose runs had their own cutoff and k-meshes, with no correction. The electrons' responses are plain r²SCAN's. The spectrum is of independent electrons on a finer mesh, with the empty bands raised by HSE06's shift. Tauc's line is fitted where α is 30,000 to 200,000 per cm, and no gap is given where it ends well below the cells' lowest transitions. The index is at 633 nm, from ε∞ in a finite field, with that spectrum's dispersion.", "check_against_measurements": {"summary": "Against measurements on dense films and bulk glasses of oxides and oxynitrides, this method's mean error, and its root-mean-square error in a change, were: density 1% low and 5% (45 cases); Young's modulus 18% low and 21% (29 cases); index 1% high and 3% (34 cases); dielectric constant κ 3% low and 37% (76 cases); Tauc gap 13% low and 23% (31 cases, and 1 with no value). Over amorphous materials of all sorts, they were 1% high and 2% for 50 bond lengths, and 1% high and 13% for 53 coordination numbers. No formation energy or thermal conductivity was compared.", "properties": {"density": {"bar": "met", "least_change_taken_as_resolved": "12%"}, "Young's modulus": {"bar": "missed, with an error in a change of 21% (23% among films), against a bar of 11% and 64% for predicting no change", "least_change_taken_as_resolved": "26%"}, "refractive index": {"bar": "missed, with an error in a change of 4.1% among films, against a bar of 3.5% and 19% for predicting no change", "least_change_taken_as_resolved": "7%"}, "dielectric constant κ": {"bar": "missed, with an error in a change of 37% (45% among films), against a bar of 15% and 90% for predicting no change", "least_change_taken_as_resolved": "57%"}, "Tauc gap": {"bar": "missed, with an error in a change of 23%, against a bar of 9% and 39% for predicting no change", "least_change_taken_as_resolved": "26%"}, "mean bond length": {"bar": "missed, with an error in a change of 2.7% among films, against a bar of 2% and 22% for predicting no change", "least_change_taken_as_resolved": "4%"}, "mean coordination number": {"bar": "missed, with an error in a change of 13% (15% among films), against a bar of 10% and 69% for predicting no change", "least_change_taken_as_resolved": "17%"}}}, "atoms_in_the_cell": {"Al": 8, "O": 65, "Si": 25, "Y": 2}, "density_g_per_cm3": 2.426, "youngs_modulus_gpa": 69.565, "mean_coordination": 4.114, "mean_bond_length_angstrom": 1.709, "formation_energy_ev_per_atom": -3.055, "static_dielectric_constant": 5.0, "refractive_index": 1.506, "tauc_gap_ev": 6.811, "bulk_modulus_gpa": 39.752, "shear_modulus_gpa": 28.785, "electronic_dielectric_constant": 2.243, "hse06_gap_between_levels_at_gamma_ev": 6.332, "failures": [], "structure_from_the_learned_potential": {"cubic_cell_side_angstrom": 11.351, "positions_angstrom": {"Al": [[5.888, 10.863, 5.458], [5.403, 6.753, 0.488], [8.556, 0.181, 2.046], [2.255, 0.555, 9.437], [0.812, 11.216, 0.823], [3.373, 9.892, 7.4], [8.991, 10.796, 5.604], [10.485, 0.707, 8.333]], "O": [[3.265, 10.387, 9.098], [4.295, 8.798, 2.291], [1.941, 10.742, 6.878], [6.621, 0.632, 8.797], [0.559, 3.895, 4.578], [5.038, 10.61, 7.024], [0.437, 1.58, 0.727], [6.711, 9.292, 8.706], [10.475, 11.278, 6.666], [11.265, 6.075, 3.344], [8.281, 7.171, 8.729], [9.636, 2.306, 8.598], [10.786, 10.321, 0.126], [6.971, 4.88, 8.37], [10.668, 8.502, 2.53], [3.634, 8.234, 7.108], [5.615, 6.433, 6.69], [2.265, 11.191, 11.113], [1.578, 6.252, 10.159], [8.348, 0.052, 0.237], [0.896, 1.373, 5.392], [10.947, 3.729, 2.232], [2.495, 4.53, 8.388], [9.316, 9.332, 4.783], [3.131, 5.783, 6.21], [0.116, 4.138, 9.461], [9.334, 4.5, 4.286], [9.765, 1.345, 2.291], [2.314, 3.794, 10.86], [6.886, 5.467, 3.603], [8.506, 8.968, 10.622], [6.278, 7.406, 10.466], [8.405, 0.622, 4.463], [1.611, 8.14, 3.523], [5.834, 1.11, 4.868], [2.537, 3.202, 6.149], [9.548, 3.044, 0.268], [4.329, 7.518, 4.672], [4.505, 2.628, 0.591], [7.417, 10.675, 6.545], [0.546, 10.251, 4.718], [5.734, 9.702, 4.189], [4.789, 10.026, 11.307], [8.553, 7.321, 3.282], [1.132, 7.021, 1.198], [3.143, 9.954, 4.373], [7.341, 2.937, 3.641], [4.821, 3.979, 7.115], [4.905, 3.981, 10.054], [8.662, 5.115, 10.322], [9.539, 4.923, 7.898], [3.703, 6.621, 0.378], [9.372, 11.14, 9.331], [7.151, 3.257, 0.06], [7.175, 4.332, 5.896], [1.45, 10.556, 2.284], [6.873, 0.638, 2.421], [6.547, 7.447, 1.711], [3.409, 1.812, 9.478], [8.438, 5.327, 1.527], [0.006, 3.227, 6.985], [2.39, 8.65, 10.866], [0.718, 0.855, 8.833], [5.798, 5.129, 1.0], [8.42, 9.804, 2.346]], "Si": [[7.068, 1.379, 3.885], [10.603, 2.386, 1.412], [7.539, 6.393, 2.458], [0.725, 11.231, 5.966], [3.322, 9.947, 10.728], [7.407, 8.186, 9.67], [0.498, 7.389, 2.624], [1.668, 9.767, 3.642], [6.475, 10.664, 7.939], [8.479, 4.281, 0.319], [3.666, 2.968, 10.519], [2.244, 7.118, 0.022], [3.254, 4.371, 6.985], [9.261, 8.76, 3.289], [6.128, 4.918, 6.985], [9.365, 10.342, 10.777], [4.308, 8.904, 3.867], [1.006, 2.931, 5.758], [5.585, 3.805, 0.19], [10.513, 3.681, 8.252], [4.162, 7.033, 6.199], [7.717, 4.321, 4.378], [8.361, 5.568, 8.804], [1.611, 4.711, 9.722], [10.817, 4.559, 3.606]], "Y": [[8.0, 1.61, 10.022], [6.071, 9.77, 1.699]]}}, "structure_relaxed_by_dft": {"cubic_cell_side_angstrom": 11.349, "positions_angstrom": {"Al": [[5.892, 10.875, 5.46], [5.404, 6.746, 0.49], [8.553, 0.182, 2.033], [2.253, 0.557, 9.422], [0.809, 11.212, 0.818], [3.374, 9.896, 7.39], [8.982, 10.799, 5.613], [10.48, 0.705, 8.33]], "O": [[3.266, 10.393, 9.085], [4.298, 8.811, 2.289], [1.932, 10.726, 6.869], [6.612, 0.627, 8.804], [0.562, 3.899, 4.58], [5.036, 10.61, 7.019], [0.444, 1.578, 0.727], [6.694, 9.282, 8.7], [10.468, 11.281, 6.66], [11.261, 6.074, 3.332], [8.284, 7.173, 8.724], [9.632, 2.303, 8.598], [10.78, 10.32, 0.126], [6.974, 4.875, 8.375], [10.665, 8.51, 2.538], [3.651, 8.236, 7.116], [5.626, 6.423, 6.685], [2.25, 11.184, 11.093], [1.578, 6.239, 10.169], [8.339, 0.055, 0.231], [0.892, 1.375, 5.39], [10.941, 3.722, 2.235], [2.502, 4.514, 8.402], [9.304, 9.335, 4.791], [3.139, 5.781, 6.227], [0.115, 4.126, 9.469], [9.332, 4.505, 4.283], [9.77, 1.332, 2.292], [2.313, 3.782, 10.876], [6.88, 5.474, 3.608], [8.489, 8.97, 10.622], [6.277, 7.387, 10.461], [8.396, 0.628, 4.474], [1.606, 8.136, 3.539], [5.826, 1.122, 4.864], [2.542, 3.199, 6.153], [9.545, 3.036, 0.273], [4.331, 7.523, 4.674], [4.519, 2.607, 0.593], [7.416, 10.685, 6.549], [0.539, 10.263, 4.7], [5.738, 9.709, 4.195], [4.797, 10.044, 11.288], [8.551, 7.323, 3.282], [1.136, 7.05, 1.198], [3.141, 9.951, 4.372], [7.346, 2.942, 3.624], [4.827, 3.968, 7.128], [4.891, 4.001, 10.07], [8.665, 5.109, 10.319], [9.546, 4.926, 7.896], [3.705, 6.623, 0.387], [9.373, 11.137, 9.326], [7.152, 3.259, 0.058], [7.18, 4.319, 5.895], [1.459, 10.539, 2.268], [6.874, 0.64, 2.42], [6.544, 7.451, 1.708], [3.415, 1.807, 9.479], [8.432, 5.329, 1.529], [0.012, 3.23, 6.985], [2.4, 8.647, 10.845], [0.718, 0.863, 8.814], [5.789, 5.124, 1.017], [8.417, 9.808, 2.347]], "Si": [[7.063, 1.387, 3.883], [10.602, 2.381, 1.411], [7.534, 6.397, 2.459], [0.716, 11.229, 5.96], [3.324, 9.951, 10.711], [7.399, 8.181, 9.664], [0.494, 7.394, 2.626], [1.668, 9.765, 3.638], [6.468, 10.659, 7.939], [8.482, 4.28, 0.321], [3.668, 2.961, 10.528], [2.248, 7.121, 0.021], [3.261, 4.363, 6.995], [9.254, 8.764, 3.295], [6.135, 4.907, 6.987], [9.356, 10.34, 10.772], [4.317, 8.909, 3.87], [1.011, 2.932, 5.758], [5.586, 3.8, 0.201], [10.512, 3.675, 8.252], [4.173, 7.03, 6.203], [7.716, 4.322, 4.374], [8.366, 5.568, 8.8], [1.611, 4.696, 9.732], [10.816, 4.559, 3.608]], "Y": [[7.988, 1.614, 10.013], [6.07, 9.786, 1.684]]}}, "run_times": ["melt and quench on the learned potential PET-MAD-S 1.6 (with VASP's single points, to correct its pressure), 6 runs (97 to 100 atoms): 3,152 to 6,128 s each on 4 vCPUs (AMD EPYC, Intel Xeon).", "r²SCAN+rVV10 relaxation in VASP, 6 runs (97 to 100 atoms): 342 to 1,013 s each on 16 vCPUs (AMD EPYC, Intel Xeon).", "r²SCAN response to a field in VASP, 4 runs (100 atoms): 1,465 to 2,550 s each on 16 vCPUs (AMD EPYC).", "r²SCAN+rVV10 force constants in VASP, 4 runs (100 atoms): 510 to 709 s each on 16 vCPUs (AMD EPYC, Intel Xeon).", "r²SCAN+rVV10 elastic constants in VASP, 6 runs (97 to 100 atoms): 761 to 1,887 s each on 16 vCPUs (AMD EPYC, Intel Xeon).", "HSE06 levels in VASP, 4 runs (100 atoms): 156 to 338 s each on 16 vCPUs (AMD EPYC).", "r²SCAN optical spectrum in VASP, 4 runs (100 atoms): 580 to 1,142 s each on 16 vCPUs (AMD EPYC).", "r²SCAN response to a field in VASP (again, by damped steps, as the Born charges had missed their sum rule) (100 atoms): 2,152 s on 16 vCPUs (AMD EPYC)."]}